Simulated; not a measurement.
{"formula": "AcAl3(BO3)4", "space_group": "R32", "property": "electric field gradients and quadrupole couplings", "method": {"name": "r²SCAN", "program": "dft", "known_error": "In our tests on 74 crystals, 83 quadrupole couplings of various elements lay typically 10% from the measured ones, and within 25% four times in five, though small ones can be far off."}, "notes": ["The gradients are for atoms at rest. Vzz is the tensor's principal value of largest size. A coupling is the size of eQVzz/h, for the isotope's tabulated quadrupole moment Q (Stone, IAEA, INDC(NDS)-0833, 2021). A site's number counts its element's sites in the structure's order.", "We haven't compared a gradient at Ac with measurement, so the known error doesn't cover it.", "The values leave out spin–orbit coupling.", "The remaining notes are on the crystal's structure and ground state.", "The gap in r²SCAN is typically 20 to 30% too narrow, by our tests."], "caution": "Some of these results are doubtful; see the notes after them.", "structure": {"cell": {"a": 9.413, "c": 7.45}, "sites": [["Al", "9d", 0.5568, 0, 0], ["Ac", "3a", 0, 0, 0], ["B", "3b", 0, 0, 0.5], ["B", "9e", 0.4385, 0, 0.5], ["O", "9e", 0.5877, 0, 0.5], ["O", "9e", 0.8515, 0, 0.5], ["O", "18f", 0.0351, 0.2251, 0.1988]], "relaxed_in": "r²SCAN", "starting_structure": "a calculated one from the Alexandria database"}, "values": {"sites": {"Al": {"Vzz_1e21_V_per_m2": 0.55, "asymmetry": 0.04, "Vzz_axis": "at 76° to its shortest bond (to O)", "isotope": "27Al", "quadrupole_coupling_size_MHz": 1.96, "highest_NQR_line_MHz": 0.587}, "Ac": {"Vzz_1e21_V_per_m2": -18.0, "asymmetry": 0.0}, "B1": {"Vzz_1e21_V_per_m2": 2.92, "asymmetry": 0.0, "isotope": "11B", "quadrupole_coupling_size_MHz": 2.86, "highest_NQR_line_MHz": 1.43}, "B2": {"Vzz_1e21_V_per_m2": 2.69, "asymmetry": 0.14, "isotope": "11B", "quadrupole_coupling_size_MHz": 2.64, "highest_NQR_line_MHz": 1.33}, "O1": {"Vzz_1e21_V_per_m2": 5.98, "asymmetry": 0.98, "isotope": "17O", "quadrupole_coupling_size_MHz": 3.7, "highest_NQR_line_MHz": 0.983}, "O2": {"Vzz_1e21_V_per_m2": -9.25, "asymmetry": 0.62, "isotope": "17O", "quadrupole_coupling_size_MHz": 5.73, "highest_NQR_line_MHz": 1.61}, "O3": {"Vzz_1e21_V_per_m2": 7.25, "asymmetry": 0.89, "isotope": "17O", "quadrupole_coupling_size_MHz": 4.49, "highest_NQR_line_MHz": 1.21}}}, "ground_state": {"method": "r²SCAN", "program": "dft", "energy_above_hull_meV_per_atom": 23, "magnetic_order": "none"}, "notes_on_the_results": {"notes": ["Among the atoms of Al, Vzz lies along 3 different directions.", "By Löwdin's projections, Al's p orbital along the axis of Vzz holds 0.39 electrons, and the two across it 0.41 each on average. These counts move charge from anions to cations, so they compare only between sites with like neighbours, and to about 0.03 electron. In our tests an imbalance of under 0.2 electron followed the gradient poorly.", "Where the asymmetry is near 1, Vzz's sign and axis say little."]}, "run_times": {"this_property": ["r²SCAN single point with electric field gradients (20 atoms, 208 k-points): 37 s on 4 vCPUs (Intel Xeon).", "r²SCAN single point (20 atoms, 208 k-points): 58 s on 4 vCPUs (Intel Xeon).", "Together these used 6.3 vCPU-minutes."]}}